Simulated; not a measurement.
{"formula": "Ti2Pd2Au3", "space_group": "C2/m", "property": "Mössbauer parameters", "of": {"nucleus": "197Au"}, "method": {"name": "r²SCAN", "program": "dft", "known_error": "Those of linear gold(I) were 11 to 38% too small, and those of square-planar gold(III) up to 1.9 mm/s off, most of all where the measured one is near zero."}, "notes": ["Spin–orbit coupling is left out, which can move the gradients at and beside Au. In our tests it moved some heavy elements' by next to nothing, and Bi's in Bi₂Se₃ by over half.", "Where the asymmetry is near 1, the signs and Vzz's axis say little.", "The line was fitted to shifts from −1.47 to +2.45 mm/s, so one outside that range may be further off."], "values": {"sites": {"Au1": {"isomer_shift_mm_per_s": null, "quadrupole_splitting_mm_per_s": -1.79, "Vzz_1e21_V_per_m2": -15.7, "asymmetry": 0.66, "Vzz_axis": "at 78° to its shortest bond (to Ti)"}, "Au2": {"isomer_shift_mm_per_s": null, "quadrupole_splitting_mm_per_s": 0.65, "Vzz_1e21_V_per_m2": 5.39, "asymmetry": 0.95, "Vzz_axis": "along b"}}}, "structure": {"cell": {"a": 9.007, "b": 3.806, "c": 6.576, "beta": 96.77}, "sites": [["Ti", "4i", 0.4168, 0, 0.2686], ["Pd", "4i", 0.2847, 0, 0.8573], ["Au", "2a", 0, 0, 0], ["Au", "4i", 0.1381, 0, 0.431]], "relaxed_in": "r²SCAN", "starting_structure": "a calculated one from the Alexandria database"}, "ground_state": {"method": "r²SCAN", "program": "dft", "energy_above_hull_meV_per_atom": 17, "magnetic_order": "none"}, "notes_on_the_results": {"notes": ["The parameters are for atoms at rest. Velocities are for the γ ray of 77.3 keV. The splitting has the sign of eQVzz, for the ground level's tabulated quadrupole moment Q of +547 mb (Stone, IAEA, INDC(NDS)-0833, 2021). A site's number counts its element's sites in the structure's order.", "At Au1 the isomer shift comes out as +3.64 mm/s.", "At Au2 the isomer shift comes out as +3.09 mm/s.", "By Löwdin's projections in the DFT code, Au1's d orbitals hold 9.62 electrons, and dxy + dx²−y² − (dxz + dyz)/2 − dz² is −0.04, with z along the axis of Vzz; Au2's d orbitals hold 9.60 electrons, and dxy + dx²−y² − (dxz + dyz)/2 − dz² is +0.01, with z along the axis of Vzz. These counts move charge from anions to cations, so they compare only between sites with like neighbours, and to about 0.03 electron. A positive imbalance makes Vzz more positive, but uneven p orbitals, which aren't counted, often outweigh it.", "The isomer shift is against a source in Pt, from the density at the nucleus by a straight line that is fitted to the measured shifts of 12 sites. It misses those by nearly a fifth of their range, so the shift isn't given as a value."]}, "run_times": {"this_property": ["r²SCAN single point with electric field gradients (7 atoms, 3,750 k-points): 37 s on 16 vCPUs (Intel Xeon).", "r²SCAN single point with electric field gradients on a coarser k-mesh as a check (7 atoms, 1,728 k-points): 2.5 min on 4 vCPUs (Intel Xeon).", "r²SCAN single point (7 atoms, 864 k-points): 14 s on 16 vCPUs (AMD EPYC).", "Together these used 24 vCPU-minutes."]}}